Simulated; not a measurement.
{"defect": "a vacancy of O", "place": "8.0 Å from the electrode's outer plane at interface 2, in the amorphous SiO₂", "stack": "amorphous SiO₂ between Ru(0001) electrodes with 1.1 more O per nm²", "series": ["A vacancy of O, in a stack of amorphous SiO₂ between Ru(0001) electrodes with 1.1 more O per nm², by its depth"], "model": "The clean cell has 185 atoms and an area of 95 Å², with sides of 9.8 and 9.8 Å. It repeats the electrode and the oxide with no vacuum, so it's a shorted capacitor with two interfaces, whose outer planes of metal are 21.1 Å apart. The electrode is 5 atomic planes of hcp Ru(0001). It has r²SCAN's lattice. The oxide has 1 O atom beyond its formula for each interface. The learned potential PET-MAD melted the oxide and cooled it over 19 ps to its bulk's density, with springs that kept the electrode whole, the silica fully bonded and the layers from mixing. r²SCAN took the lowest of 2 such stacks, tried 14 local disturbances on it (none of the last round lowered it by over 0.06 eV), and relaxed its atoms and period. A later switch of two bonds lowered it by 0.7 eV, and is included. It is one model, and a real interface has many structures. A barrier comes from a straight line through the oxide's inner potentials, extended towards the metal, though in a glass they can bend. ", "method": "Plane-wave PAW DFT, with waves that fade out about a cutoff of 510 eV and end at 561, a shifted 2×2×1 k-mesh and 0.2 eV of Gaussian smearing, extrapolated to none. The meta-GGA r²SCAN and the screened hybrid HSE06 each relaxed all the atoms, and the meta-GGA LAK is a single point on r²SCAN's structures. Each functional's last run had a search for lower electronic states, and a free spin unless a note says otherwise. A hybrid gives the oxide the widest gap of these, and is the least suited to the metal. The learned potential PET-MAD relaxed 15 starts at this site. r²SCAN relaxed 4 of the resulting forms and the unrelaxed site, and then the lowest with its ions moved as for a higher and a lower charge. HSE06 began from r²SCAN's lowest, from any near rival of another charge, from the unrelaxed site, and with those moves if a level lay near the Fermi level. Before r²SCAN's lowest form was chosen, another learned potential relaxed 64 distortions of the best so far, which gave no new form to try. The lattice is the clean stack's. Every formation energy includes r²SCAN's step to a 4×4×1 mesh, which is −0.00 eV. The oxide's band edges are its bulk's in the same functional, lined up by the potential at its inner atoms. A glass's lie in the tails of its bands. The cell is neutral, so any charge on the defect comes from the electrodes, whose Fermi level sets it. Every value is for this cell's 10.5 × 10¹³ defects per cm², with no correction to a lone defect. Inside the oxide that density favours smaller charges, lowers a positive defect's levels and raises a negative one's. No value has vibrations or temperature.", "known_errors": "Against 10 measured barriers for electrons, in stacks with stoichiometric interfaces, HSE06 was 1.34 eV off on average (42% of their size), mostly too low. That failed our check, as it did no better between like cases than predicting no change. Against 8 measured barriers for electrons, in stacks with oxidised interfaces, HSE06 was 0.80 eV off on average (25% of their size), mostly too low. That failed our check, as it did no better between like cases than predicting no change. A defect's shift of the barrier had the measured sign in 9 of 9 cases in HSE06, as a median over sites, though 7 of those medians were under 0.1 eV. No formation energy or size of a shift was checked. Where this model's barriers differ from a real gate's, a defect inside the oxide can take another charge there, and its energy differs by about its charge times that. In r²SCAN, doubling the cell's area (at one k-point) lowered the formation energies of charged defects inside the oxide by 0.07 to 0.21 eV in HfO₂ (four cases, averaging 3.5% of their mean size) and by 0.4 to 0.5 eV in SiO₂ (three, 23%). It moved two in amorphous Al₂O₃ by −0.1 and +0.7 eV, the second of which had rebuilt the small cell's glass, and two at an interface by up to 0.06 eV. A harder search, from other random starts, agreed within 0.02 eV in 22 of 23 sampled cases, and lowered one O vacancy in a glass by 1.4 eV (23%). Both used only PET-MAD. Further starts from another learned potential lowered 5 of 50 cases by over 0.1 eV, by a median of 0.4 eV (19%) and up to 4.8, and the method says whether this case had those. No search annealed, so a lower form can still be missed, above all in a glass.", "notes": ["With a free spin HSE06 makes a false magnet of this electrode (0.32 μB on its average atom), so its values here have no spin."], "conventions": "A formation energy exchanges atoms with O₂ molecules. Edges and peaks count from the Fermi level, and the near atoms' places from the defect, with z rising through the oxide from interface 1 to 2. The barrier runs from the Fermi level to the oxide's conduction edge, and HSE06's is for its own relaxed stack. The bands' shift fades towards a far electrode because the two are shorted. A peak is one in the density of Kohn–Sham states on the oxide's atoms near the defect, between −5 and +2.8 eV, and isn't a charge transition level. An orbital of both spins that lay wholly on those atoms would count as two states. The defect's charge state counts from the clean site, and is inferred from the count of electrons, the spin and the electrode's gain of Bader electrons, where those agree. Other charge states are given if they were found within 0.7 eV in r²SCAN, or 0.35 in HSE06. The electrode's gain is a tenth to four fifths of the charge, since the oxide's polarisation offsets part of it, and its outer layer can take part. The energy of moving this site's O atom elsewhere is the vacancy's formation energy plus that of the O in its new place, in a separate cell with r²SCAN's structure, so the two don't interact. A negative scavenging energy means that the electrode's interior would take it. An O that is added at the interface often takes another's site and pushes that one along it or into the oxide, so its energy depends on this model's structure.", "the_site_in_the_clean_stack_in_r²SCAN": [{"atom": "O150", "bonds_angstrom": ["Si 1.61", "Si 1.63"], "bader_charge": -1.68}], "formation_energy_eV": {"HSE06": 5.63, "LAK": 5.55, "r²SCAN": 5.71}, "inferred_charge_state": {"HSE06": "0", "LAK": "0", "r²SCAN": "0"}, "scavenging_energies_eV": {"between the electrode's inner atoms": {"HSE06": 6.79, "LAK": 6.42, "r²SCAN": 6.65}}, "moving_its_O_to_the_nearer_interface_eV": {"HSE06": 2.77, "LAK": 2.68, "r²SCAN": 2.69}, "electron_barrier_of_the_clean_interface_eV": {"HSE06": 3.24, "LAK": 2.71, "r²SCAN": 2.99}, "agreement_of_the_functionals": {"formation_energy": "the same sign in all, with a spread of 0.16 eV, or 3% of its mean size"}, "relaxed_structure": {"HSE06": {"bonds_angstrom": {"Si96": {"O105": 1.63, "O136": 1.64, "O175": 1.66, "Si112": 2.45}, "Si112": {"O135": 1.61, "O98": 1.62, "O151": 1.64, "Si96": 2.45}}, "distances_across_the_vacancy_angstrom": {"Si96–Si112": {"now": 2.45, "clean": 3.08}}, "new_bonds_between_host_atoms_angstrom": {"Si96–Si112": 2.45}, "largest_move_of_a_host_atom_angstrom": {"within 5 Å": 0.45, "beyond": 0.18}, "near_atoms_angstrom": {"Si112": [0.59, 0.2, -1.11], "Si96": [-0.04, 0.61, 1.21], "O151": [0.37, -1.24, -1.85], "O136": [0.16, -0.55, 2.36], "O105": [-1.51, 1.26, 1.48], "O135": [2.2, 0.34, -1.05], "O98": [0.1, 1.45, -2.03], "O175": [1.0, 1.87, 1.47], "O119": [2.57, -1.79, 0.53], "Si77": [3.23, -0.46, -0.11], "O163": [0.61, -3.02, 1.8], "Si130": [0.82, -2.78, -2.12], "Si110": [0.3, -2.03, 3.02], "Si146": [1.74, -3.18, 0.67], "O95": [-3.19, 0.16, -1.85], "O161": [0.93, -3.52, -0.68], "O100": [3.55, 0.59, 1.09]}}, "r²SCAN": {"bonds_angstrom": {"Si96": {"O105": 1.63, "O136": 1.64, "O175": 1.66, "Si112": 2.43}, "Si112": {"O135": 1.62, "O98": 1.62, "O151": 1.64, "Si96": 2.43}}, "distances_across_the_vacancy_angstrom": {"Si96–Si112": {"now": 2.43, "clean": 3.06}}, "new_bonds_between_host_atoms_angstrom": {"Si96–Si112": 2.43}, "largest_move_of_a_host_atom_angstrom": {"within 5 Å": 0.46, "beyond": 0.17}}}, "other_minima_without_the_electronic_search": {"r²SCAN": [{"eV_higher": 1.94, "spin_in_the_oxide_muB": 1.0}]}, "electrons": {"HSE06": {"oxide_edges_nearest_the_defect_in_the_clean_stack_eV": {"valence": -4.2, "conduction": 3.27}, "those_edges_as_the_layer_of_defects_shifts_them_eV": {"valence": -4.19, "conduction": 3.28}, "peaks_that_it_adds_in_that_gap": [{"eV": -3.41, "state": "filled", "states_on_the_near_atoms": 1.8, "mostly_on": ["Si96", "Si112", "O135"]}], "bader_electrons_gained_by_the_electrode": -0.01, "bader_charges": {"Si96": 2.46, "Si112": 2.58}, "their_changes_from_the_clean_stack": {"Si96": -0.88, "Si112": -0.77}, "shift_of_the_oxide's_bands_eV_by_distance_from_that_interface": {"4 Å": 0.02, "7 Å": 0.01, "11 Å": 0.0, "14 Å": 0.02, "16 Å": 0.01}}, "LAK": {"oxide_edges_nearest_the_defect_in_the_clean_stack_eV": {"valence": -3.49, "conduction": 2.73}, "those_edges_as_the_layer_of_defects_shifts_them_eV": {"valence": -3.48, "conduction": 2.74}, "peaks_that_it_adds_in_that_gap": [{"eV": -2.98, "state": "filled", "states_on_the_near_atoms": 1.8, "mostly_on": ["Si96", "Si112", "O135"]}], "bader_electrons_gained_by_the_electrode": 0.0, "bader_charges": {"Si96": 2.48, "Si112": 2.61}, "their_changes_from_the_clean_stack": {"Si96": -0.91, "Si112": -0.78}, "spin_on_the_near_atoms_muB": 0.0, "shift_of_the_oxide's_bands_eV_by_distance_from_that_interface": {"4 Å": 0.02, "7 Å": 0.01, "11 Å": 0.0, "14 Å": 0.02, "16 Å": 0.02}}, "r²SCAN": {"oxide_edges_nearest_the_defect_in_the_clean_stack_eV": {"valence": -3.35, "conduction": 3.01}, "those_edges_as_the_layer_of_defects_shifts_them_eV": {"valence": -3.34, "conduction": 3.03}, "peaks_that_it_adds_in_that_gap": [{"eV": -2.8, "state": "filled", "states_on_the_near_atoms": 1.8, "mostly_on": ["Si96", "Si112", "O135"]}], "bader_electrons_gained_by_the_electrode": 0.0, "bader_charges": {"Si96": 2.47, "Si112": 2.59}, "their_changes_from_the_clean_stack": {"Si96": -0.89, "Si112": -0.78}, "spin_on_the_near_atoms_muB": 0.0, "shift_of_the_oxide's_bands_eV_by_distance_from_that_interface": {"4 Å": 0.02, "7 Å": 0.01, "11 Å": 0.0, "14 Å": 0.02, "16 Å": 0.01}}}, "run_times": ["search of the defect's forms with the learned potential PET-MAD, 3 runs (184 to 186 atoms): 220 to 289 s each on 16 vCPUs (AMD EPYC).", "relaxation with r²SCAN, 24 runs (184 to 186 atoms): 111 to 1,200 s each on 16 vCPUs (AMD EPYC, Intel Xeon).", "single point with r²SCAN, 8 runs (184 to 186 atoms): 195 to 1,027 s each on 16 vCPUs (AMD EPYC, Intel Xeon).", "relaxations with a learned potential, and not DFT, 3 runs (184 to 186 atoms): 6 to 10 s each on one shared H100.", "single point with HSE06, 4 runs (184 to 186 atoms): 43 to 1,002 s each on one H200.", "single point with HSE06, 2 runs (185 to 186 atoms): 47 to 51 s each on one H100.", "relaxation with HSE06 (185 atoms): 31 s on one H100.", "relaxation with HSE06, 2 runs (184 atoms): 24 to 33 s each on one H200.", "single point with LAK, 4 runs (184 to 186 atoms): 747 to 2,244 s each on 16 vCPUs (AMD EPYC, Intel Xeon).", "survey of an interstitial's places with the learned potential PET-MAD, 2 runs (186 atoms): 44 to 58 s each on 16 vCPUs (Intel Xeon).", "single point with PBEsol, 3 runs (185 to 186 atoms): 274 to 635 s each on 16 vCPUs (AMD EPYC)."]}